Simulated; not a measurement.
{"formula": "Hf2TiNi4Ge4", "space_group": "Immm", "property": "relaxed structure and formation energy", "method": {"name": "r²SCAN", "program": "dft", "known_error": "On alloys and other crystals with few anions or none in our tests, it missed measured formation enthalpies by 0.05 eV per atom and volumes by 1.5% on average. Its competing phases and elements may have used any of our builds. Put on one zero, their energies agreed within 0.13 meV per atom in nine of ten, but about one magnetic run in fifty ended in another state."}, "notes": ["A learned potential took the relaxation's first steps, and DFT finished it. No distortion of lower symmetry was looked for, except any that an order of spins or orbitals brings, so the crystal may be unstable against one.", "The values with spin–orbit coupling rest on a further run, with no atom moved. All the others leave it out.", "The hull is built from a list of measured and predicted phases of these elements, in the same method. Most of those were relaxed by a learned potential and then loosely by DFT, which in a few left the potential's cell as it was.", "In our tests the cohesive energies of 22 transition metals missed by 0.4 eV per atom on average, and a compound carries its elements' errors in proportion.", "The states at the Fermi level are averaged over about 0.1 eV.", "A label such as Ge1 counts that element's sites, in the structure's order.", "Our list of phases has no other structure of this formula, so none was compared."], "values": {"formation_energy_eV_per_atom": -0.654, "energy_above_hull_meV_per_atom": 36, "cohesive_energy_eV_per_atom": 5.34, "band_gap_eV": 0.0, "states_at_fermi_level_per_eV_per_atom": 0.28, "unenhanced_sommerfeld_coefficient_mJ_per_K2_per_mol_of_atoms": 0.65, "density_g_per_cm3": 9.75, "volume_Å3_per_atom": 14.4, "magnetic_order": "none", "formation_energy_with_spin_orbit_eV_per_atom": -0.654, "band_gap_with_spin_orbit_eV": 0.0, "states_at_fermi_level_with_spin_orbit_per_eV_per_atom": 0.28, "dimensions_of_bonding": 3, "is_polar": false, "nearest_neighbours_Å": {"Ni–Ge": 2.35, "Ti–Ge": 2.66, "Hf–Ni": 2.78}, "neighbours": {"Hf": "6 Ni (2 at 2.78 and 4 at 2.80 Å), 6 Ge (2 at 2.84 and 4 at 2.86 Å), 1 Hf at 3.26 Å and 2 Ti at 3.60 Å [2 more Ge at 3.37 Å]", "Ti": "6 Ge (2 at 2.66 and 4 at 2.70 Å), 8 Ni at 3.26 Å and 4 Hf at 3.60 Å", "Ni": "4 Ge (1 at 2.35, 2 at 2.36 and 1 at 2.39 Å), 3 Ni (1 at 2.58 and 2 at 2.73 Å) and 3 Hf (1 at 2.78 and 2 at 2.80 Å)", "Ge1": "2 Ni at 2.35 Å (151° apart), 1 Ge at 2.65 Å, 2 Ti at 2.70 Å and 4 Hf at 2.86 Å", "Ge2": "6 Ni (4 at 2.36 and 2 at 2.39 Å), 1 Ti at 2.66 Å and 2 Hf at 2.84 Å"}, "shortest_distances_of_other_pairs_Å": {"Ti–Ti": 3.88}, "lowest_mixture_of_other_formulas": [{"formula": "HfNiGe", "space_group": "F-43m", "share_of_atoms": 0.545, "formation_energy_eV_per_atom": -0.802, "structure_is_by_analogy": true}, {"formula": "TiNiGe", "space_group": "F-43m", "share_of_atoms": 0.273, "formation_energy_eV_per_atom": -0.749, "structure_is_by_analogy": true}, {"formula": "NiGe", "space_group": "Pnma", "share_of_atoms": 0.182, "formation_energy_eV_per_atom": -0.263, "structure_is_from": "the Materials Project"}], "energy_above_that_mixture_meV_per_atom": 36}, "structure": {"cell": {"a": 3.88, "b": 6.411, "c": 12.73}, "sites": [["Hf", "4i", 0, 0, 0.3721], ["Ti", "2b", 0, 0.5, 0.5], ["Ni", "8l", 0, 0.2013, 0.1785], ["Ge", "4g", 0, 0.2933, 0], ["Ge", "4j", 0.5, 0, 0.2087]], "relaxed_in": "r²SCAN", "before_relaxation": {"source": "a calculated one from the Open Quantum Materials Database", "space_group": "Immm", "cell": {"a": 3.911, "b": 6.449, "c": 12.838}, "sites": [["Hf", "4i", 0, 0, 0.3726], ["Ti", "2b", 0, 0.5, 0.5], ["Ni", "8l", 0, 0.2015, 0.1778], ["Ge", "4g", 0, 0.2924, 0], ["Ge", "4j", 0.5, 0, 0.2089]]}}, "notes_on_the_results": {"notes": ["The formation energy is relative to hcp Hf, ω-Ti (lower in r²SCAN than its usual form), ferromagnetic fcc Ni and diamond Ge.", "No lower state came from starting with parallel or opposed spins.", "It has no gap, as the valence and conduction bands overlap, by at least 0.38 eV.", "With spin–orbit coupling it has no gap, as the valence and conduction bands overlap by at least 0.35 eV. Without it there is none, as they overlap by at least 0.38 eV. The two overlaps come from different k-points, so a change in them needn't all be the coupling's."]}, "run_times": {"relaxation_and_ground_state": ["The learned potential PET-OMat, first guess at the structure, which DFT may not use (11 atoms): 7 s on 4 vCPUs (AMD EPYC).", "r²SCAN single point, 7 runs (11 atoms): from 9 s (240 k-points, light settings) to 27 s (192 k-points, spin-polarised, light settings) on 4 vCPUs (AMD EPYC), summing to 1.7 min.", "r²SCAN single point, 5 runs: from 13 s (11 atoms, 648 k-points) to 30 s (22 atoms, 144 k-points, spin-polarised, light settings) on 16 vCPUs (AMD EPYC), summing to 1.7 min.", "r²SCAN relaxation (11 atoms, 240 k-points, 5 steps): 9 s on 16 vCPUs (AMD EPYC).", "r²SCAN single point with band energies, 2 runs (11 atoms, 288 k-points): 14 s (bands at 210 k-points) and 25 s (bands at 769 k-points) on 16 vCPUs (AMD EPYC).", "r²SCAN single point with band energies, 2 runs (11 atoms, 288 k-points): 16 s (bands at 20 k-points) and 18 s (bands at 19 k-points) on 4 vCPUs (AMD EPYC).", "r²SCAN single point with density of states (11 atoms, 135 k-points, 1,080-point k-mesh for the density of states): 12 s on 16 vCPUs (AMD EPYC).", "r²SCAN+SOC single point with density of states (11 atoms, 135 k-points, 1,080-point k-mesh for the density of states): 36 s on 16 vCPUs (AMD EPYC).", "r²SCAN+SOC single point with band energies (11 atoms, 135 k-points, bands at 13 k-points): 18 s on 16 vCPUs (Intel Xeon).", "Together these used 68 vCPU-minutes."]}}